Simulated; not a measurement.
{"formula": "La5PdSe4", "space_group": "I4/mmm", "property": "orbital make-up of the electronic states", "method": {"name": "r²SCAN+rVV10, with Löwdin's projections of the states", "program": "our DFT code", "known_error": "In our tests on 61 crystals, our DFT code and VASP agreed within 0.05 eV on a centre and 1 point on a share nine times in ten, but another choice of orbitals often changes a share by 10 to 60% of itself, and typically moves a centre by 0.1 eV, or by 0.3 for an early metal's d and 0.7 for a metal's p."}, "notes": ["Our DFT code projects the states on free atoms' orbitals, made orthogonal by Löwdin's method, and our own script averages over energy, so counts and shares are approximate.", "A shell's centre is the mean energy of the middle 80% of its filled states, over all its element's atoms, and its marks are the means around their 10% and 90% points. Its count includes its share of the bonds, so a formally empty shell has one too.", "Energies are from the Fermi level, and states are counted down to −12 eV, or −17 for La 5d and Se 4p. A shell may have gaps between its marks, so its centre is a mean and needn't be a level. Weight in a distant band can pull a mark far out, and the centre too.", "Densities of states are of both spins, and are converged to about 5%, except beside narrow peaks and in dips. Those at the Fermi level are averaged over about 0.1 eV, so beside a steep edge they take in its tail.", "The rest of the states lies in shells that aren't named, such as most elements' outer s, or in no orbital, as between the atoms. Most metals' empty p shells aren't projected on, so their neighbours' counts and shares take in part of that weight.", "The d shell of La is wide enough to take in part of the neighbours' states, so its weight in the filled states and at the Fermi level can be too high.", "The f shell of La is empty in the free atom, so its count is mixed in from other states, and its weight in the filled states and at the Fermi level depends much on the projection.", "These states are calculated without spin–orbit coupling, which would split Se 4p."], "structure": {"cell": {"a": 4.296, "c": 30.424}, "sites": [["La", "2a", 0, 0, 0], ["La", "4e", 0, 0, 0.2009], ["La", "4e", 0, 0, 0.4004], ["Pd", "2b", 0, 0, 0.5], ["Se", "4e", 0, 0, 0.1007], ["Se", "4e", 0, 0, 0.301]], "relaxed_in": "r²SCAN+rVV10", "starting_structure": "a calculated one from the Alexandria database"}, "values": {"filled_shells": {"La 5d": {"electrons_per_atom": 2.1, "centre_eV": -2.92, "lower_mark_eV": null, "upper_mark_eV": -0.2}, "La 4f": {"electrons_per_atom": 0.2, "centre_eV": -2.41, "lower_mark_eV": -4.5, "upper_mark_eV": -0.1}, "Pd 4d": {"electrons_per_atom": 9.2, "centre_eV": -3.36, "lower_mark_eV": -3.8, "upper_mark_eV": -3.1}, "Se 4p": {"electrons_per_atom": 4.4, "centre_eV": -4.37, "lower_mark_eV": -5.2, "upper_mark_eV": -3.6}}, "states_at_the_fermi_level_per_eV_per_atom": 0.69, "mean_states_per_eV_per_atom_in_ranges_from_the_fermi_level": {"−1.5 to 0 eV": 0.34, "−0.3 to 0 eV": 0.67, "0 to 0.3 eV": 0.72, "0 to 1.5 eV": 1.08}, "shares_at_the_fermi_level_percent": {"La 5d": 72, "La 4f": 11, "Se 4p": 3, "Pd 4d": 3, "the rest": 10}, "states_at_the_fermi_level_per_eV_per_atom_of_its_element": {"La 5d": 1.0, "La 4f": 0.15, "Pd 4d": 0.2, "Se 4p": 0.059}}, "ground_state": {"method": "r²SCAN+rVV10", "program": "our DFT code", "energy_above_hull_meV_per_atom": 38, "magnetic_order": "none"}, "notes_on_the_results": {"notes": ["Part of La 5d lies far down, among the s bands, which pull its lower mark down to −8.0 eV, so that isn't given as a value.", "Within 1.5 eV of the Fermi level the density of states, per eV and atom and averaged over about 0.1 eV, is highest (3.83) at the upper end of that range. Within 1.5 eV of the Fermi level it is lowest (0.067) at −1.40 eV."]}, "run_times": {"this_property": ["Our DFT code, r²SCAN+rVV10 single point with density of states (10 atoms, 8×8×8 k-mesh, 16×16×16 k-mesh for the density of states): 59 s on 16 vCPUs (AMD EPYC)."]}}